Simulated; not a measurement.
{"formula": "La5Bi4As", "space_group": "I4/mmm", "property": "plasma frequency and Fermi velocity", "method": {"name": "r²SCAN+rVV10", "program": "The DFT code and BoltzTraP2 26.3.1", "known_error": "In our tests on 28 metals, its plasma frequencies missed the measured ones by 13% in the median and were mostly too high, most of all in the magnets Fe and FeSn, at 1.7 and 2.6 times the measured."}, "notes": ["BoltzTraP2 interpolated the bands from 416 irreducible k-points. The sums over the Fermi surface are at 300 K, without spin–orbit coupling. The plasma frequency is Drude's, unscreened. All electrons are taken to have one mean free path λ, which isn't calculated. Correlations that make electrons heavier are left out."], "caution": "Some of these results are doubtful; see the notes after them.", "structure": {"cell": {"a": 4.63, "c": 32.652}, "sites": [["La", "2a", 0, 0, 0], ["La", "4e", 0, 0, 0.1999], ["La", "4e", 0, 0, 0.4053], ["Bi", "4e", 0, 0, 0.0992], ["Bi", "4e", 0, 0, 0.3018], ["As", "2b", 0, 0, 0.5]], "relaxed_in": "r²SCAN+rVV10", "starting_structure": "a calculated one from the Alexandria database"}, "values": {"plasma_frequency_eV": 0.9, "rms_fermi_velocity_1e5_m_per_s": 3.68, "resistivity_times_mean_free_path_1e-16_ohm_m2": 247, "lowest_plasma_frequency_eV": 0.84, "highest_plasma_frequency_eV": 0.99, "resistivity_times_mean_free_path_along_best_axis_1e-16_ohm_m2": 227, "resistivity_times_mean_free_path_along_worst_axis_1e-16_ohm_m2": 258}, "ground_state": {"method": "r²SCAN+rVV10", "program": "dft", "energy_above_hull_meV_per_atom": 31, "magnetic_order": "none"}, "notes_on_the_results": {"notes": ["The plasma frequency is 0.84 eV in the ab plane and 0.99 along c, with a root mean square of 0.90. On their own k-mesh, these sums have 0.079 states per eV and atom at the Fermi level.", "The resistivity times λ is 258 × 10⁻¹⁶ Ω m² in the ab plane and 227 along c, with a harmonic mean of 247.", "In this method it has few carriers, whose number rests on a slight overlap of the bands, so these figures are only rough.", "The remaining notes are on the crystal's structure and ground state.", "Spin–orbit coupling takes the ground state's density of states at the Fermi level from 0.08 to 0.14 per eV per atom."]}, "run_times": {"this_property": ["r²SCAN+rVV10 single point with band energies, 7 runs (10 atoms, 144 k-points): from 9 s (bands at 30 k-points) to 46 s (bands at 320 k-points) on 16 vCPUs (AMD EPYC), summing to 3.4 min.", "BoltzTraP2, band interpolation and Boltzmann transport, 4 runs (10 atoms, 12 bands): from 2 s (30 irreducible k-points) to 4 s (416 irreducible k-points) on 4 vCPUs, summing to 13 s.", "Together these used 54 vCPU-minutes."]}}